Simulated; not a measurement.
{"formula": "MnGeAs2", "space_group": "I-42d", "property": "relaxed structure and ground state", "method": {"name": "vdW-DF2", "program": "VASP 6.6.1", "in_general": "The crystal is relaxed with density functional theory in VASP, a plane-wave PAW code, using vdW-DF2, a nonlocal van der Waals functional, with spin. DFT starts from a learned potential's guess (PET-MAD or PET-OMat) where that lies near the starting structure, and from the starting structure too where the guess goes far. A few collinear magnetic orders are tried wherever a moment survives, and the relaxation keeps the starting symmetry unless such an order lowers it. All this is at 0 K, for perfectly ordered crystals, without zero-point energy, spin–orbit coupling or a Hubbard U. VASP gives the energies, forces and stresses, and our own optimiser moves the atoms and the cell, with the stress corrected for the finite cutoff.", "caveats": ["This functional's exchange is a GGA's, which makes a magnetic insulator's gap far too narrow, or closes it. In our test rev-vdW-DF2 gave NiCl₂ 1.0 eV, where HSE06 gave 4.2."]}, "notes": ["This functional's exchange is a GGA's, which makes a magnetic insulator's gap far too narrow, or closes it. In our test rev-vdW-DF2 gave NiCl₂ 1.0 eV, where HSE06 gave 4.2."], "structure": {"cell": {"a": 5.975, "c": 11.613}, "sites": [["Mn", "4a", 0, 0, 0], ["Ge", "4b", 0, 0, 0.5], ["As", "8d", 0.2479, 0.25, 0.125]], "relaxed_in": "vdW-DF2", "starting_structure": "a calculated one from the Alexandria database", "before_relaxation": {"space_group": "I-42d", "cell": {"a": 5.791, "c": 11.388}, "sites": [["Mn", "4a", 0, 0, 0], ["Ge", "4b", 0, 0, 0.5], ["As", "8d", 0.2445, 0.25, 0.125]]}}, "values": {"volume_Å3_per_atom": 25.92, "density_g_per_cm3": 4.44, "formation_energy_eV_per_atom": -0.044, "band_gap_eV": 0.3, "least_direct_gap_eV": 0.32, "magnetic_order": "antiferromagnetic", "net_spin_moment_μB_per_formula_unit": 0.0, "largest_atomic_spin_moment_μB": 3.77}, "notes_on_the_results": {"notes": ["Relaxed MnGeAs₂: space group I-42d, 8 atoms in the primitive cell, 25.92 Å³ per atom, 4.44 g/cm³", "Neighbours: Mn has 4 As at 2.56 Å [MnAs₄ tetrahedron]. Ge has 4 As at 2.57 Å [GeAs₄ tetrahedron]. As has 2 Mn at 2.56 Å and 2 Ge at 2.57 Å.", "Formation energy: −0.044 eV per atom, from antiferromagnetic γ-Mn (space group I4/mmm, not its usual form), Ge (space group Fd-3m) and grey As (space group R-3m).", "Magnetism: antiferromagnetic, with no net moment. Spins are opposed in all of the Mn–Mn pairs at 4.17 Å and in none at 5.98 Å. The spins form alternating (001) layers, 2.9 Å apart. The moments within atomic spheres, whose radii are about 0.4 of each atom's shortest bond and so grow with it, are Mn ±3.77 μB.", "This is the lowest state found from six collinear starts. On the structure relaxed from parallel spins, rougher runs with fewer k-points give the states these energies in meV per Mn, by the share of Mn–Mn pairs that are opposed: 3/4 at 4.20 Å and half at 5.95 Å, −10.8; this order (all at 4.20 Å and none at 5.95 Å), −5.8; parallel, 0; 1/4 at 4.20 Å and half at 5.95 Å, +2.4. With each relaxed and with the full k-points, this state lies 78 meV per Mn below parallel spins. The order that is lowest in the list was relaxed too, and ended clearly higher. The list leaves out further states, from +9.6 up.", "This order ends lower than in the list, after a relaxation that strains the crystal by up to 1.9% and shifts atoms by up to 0.10 Å.", "Band gap (vdW-DF2): 0.30 eV, indirect, from the zone-boundary point k = (0.5, 0.5, 0.5) to Γ. The least direct gap is 0.32 eV, at Γ. Here k is in the reciprocal axes of the conventional cell."]}, "run_times": {"this_calculation": ["The learned potential PET-OMat, first guess at the structure, which DFT may not use (8 atoms): 14 s on 4 vCPUs (AMD EPYC).", "VASP, vdW-DF2 single point, 6 runs (8 atoms, spin-polarised): from 39 s (3×3×3 k-mesh, light settings) to 4.0 min (5×5×5 k-mesh) on 16 vCPUs, summing to 14 min.", "VASP, vdW-DF2 single point, 4 runs (16 atoms, 64 k-points, spin-polarised, light settings): 3.5 to 6.9 min each on 32 vCPUs (AMD EPYC), summing to 20 min.", "The learned potential PET-OMat, finite-difference Hessian to precondition DFT's relaxation, 3 runs: from 8 s (8 atoms) to 10 s (16 atoms) on 4 vCPUs (AMD EPYC), summing to 27 s.", "VASP, vdW-DF2 relaxation, 2 runs (8 atoms, 5×5×5 k-mesh, spin-polarised, 5 steps): 9.0 to 17 min each on 16 vCPUs (AMD EPYC).", "VASP, vdW-DF2 relaxation (16 atoms, 64 k-points, spin-polarised, 9 steps): 47 min on 32 vCPUs (AMD EPYC).", "VASP, vdW-DF2 single point with band energies (8 atoms, 5×5×5 k-mesh, bands at 113 k-points, spin-polarised): 7.9 min on 16 vCPUs (AMD EPYC).", "Together these used 49 vCPU-hours."]}}